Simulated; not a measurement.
{"formula": "Pd6GaAl", "space_group": "Cmmm", "property": "plasma frequency and Fermi velocity", "method": {"name": "r²SCAN", "program": "The DFT code and BoltzTraP2 26.3.1", "known_error": "In our tests on 28 metals, its plasma frequencies missed the measured ones by 13% in the median and were mostly too high, most of all in the magnets Fe and FeSn, at 1.7 and 2.6 times the measured."}, "notes": ["BoltzTraP2 interpolated the bands from 723 irreducible k-points. The sums over the Fermi surface are at 300 K, without spin–orbit coupling. The plasma frequency is Drude's, unscreened. All electrons are taken to have one mean free path λ, which isn't calculated. Correlations that make electrons heavier are left out."], "caution": "The crystal's structure or ground state is in some doubt; see the notes after the results.", "values": {"plasma_frequency_eV": 4.49, "rms_fermi_velocity_1e5_m_per_s": 5.3, "resistivity_times_mean_free_path_1e-16_ohm_m2": 13.8, "lowest_plasma_frequency_eV": 4.24, "highest_plasma_frequency_eV": 4.65, "resistivity_times_mean_free_path_along_best_axis_1e-16_ohm_m2": 12.3, "resistivity_times_mean_free_path_along_worst_axis_1e-16_ohm_m2": 14.7}, "structure": {"cell": {"a": 7.556, "b": 7.62, "c": 4.077}, "sites": [["Pd", "4e", 0.25, 0.25, 0], ["Pd", "4h", 0.1937, 0, 0.5], ["Pd", "4j", 0, 0.3075, 0.5], ["Ga", "2a", 0, 0, 0], ["Al", "2b", 0.5, 0, 0]], "relaxed_in": "r²SCAN", "starting_structure": "a calculated one from the Alexandria database"}, "ground_state": {"method": "r²SCAN", "program": "dft", "energy_above_hull_meV_per_atom": 15, "magnetic_order": "none"}, "notes_on_the_results": {"notes": ["The plasma frequency is 4.65 eV along c, 4.58 along a and 4.24 along b, with a root mean square of 4.49. On their own k-mesh, these sums have 0.40 states per eV and atom at the Fermi level.", "The resistivity times λ is 12.3 × 10⁻¹⁶ Ω m² along a, 14.7 along c and 14.7 along b, with a harmonic mean of 13.8.", "The remaining notes are on the crystal's structure and ground state.", "Learned potentials relaxed some other structures of this formula and put them higher, and DFT didn't calculate them, so one may still be lower."]}, "run_times": {"this_property": ["r²SCAN single point with band energies (8 atoms, 360 k-points, bands at 111 k-points): 20 s on 4 vCPUs (Intel Xeon).", "r²SCAN single point with band energies, 4 runs (8 atoms, 360 k-points): from 9 s (bands at 283 k-points) to 12 s (bands at 320 k-points) on 16 vCPUs (AMD EPYC), summing to 43 s.", "BoltzTraP2, band interpolation and Boltzmann transport, 3 runs (8 atoms, 6 bands): from 7 s (111 irreducible k-points) to 9 s (723 irreducible k-points) on 4 vCPUs (AMD EPYC), summing to 25 s.", "Together these used 14 vCPU-minutes."]}}